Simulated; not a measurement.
{"film": "amorphous In–Zn oxide (In:Zn = 1:3)", "defect": "one added H", "method": "Plane-wave PAW DFT in VASP 6.6.1, with the potentials In_d, Ga_d_GW, Zn, O and H, at 450 eV, in a periodic amorphous cell of about 72 metal atoms, made self-consistent at the one k-point (¼, ¼, ¼). Each run begins with a rough one in PBEsol, which in a charged cell gives a BRMIX warning, as it starts from neutral atoms. Every run is a single point at a structure that r²SCAN relaxed in our DFT code, in a cell that a learned potential had quenched. A defect's structure is a minimum from a search about one site. It needn't be the lowest there, nor its charge the stable one. The cell has one defect for about 100 O, and a uniform background cancels any charge. Its O are matched to the perfect film's by the least movement, which also names any vacant site, and a distance from the defect is from the nearest of that site and its H. r²SCAN and LAK are meta-GGAs, and HSE06 is a screened hybrid. A shift is a core electron's binding energy, as XPS sees it, less its element's mean in the perfect cell. An initial-state shift has no hole, and is that of the depth of r²SCAN's 1s level, for the metals too. A shift with the hole comes from the cost in total energy of taking an electron from one atom's O 1s, In 3d, Ga 2p or Zn 2p shell and out of the cell, while the valence electrons relax, without spin, and the atoms and the other core electrons are held. That cost less the 1s level's depth is set against its mean over eight O, or two atoms of that metal, drawn at random from the perfect cell, and the difference is added to the initial-state shift. A defect's cell is aligned with the perfect one on the levels of the half of the atoms that lie furthest from the defect. The atoms described are any hydroxyl's O, the nearest metal to any H on metal and, where electrons are trapped, the nearby metal or pair of metals whose spheres gain most s electrons in r²SCAN. Beside an H, those must also match the metals that hold the electrons in our DFT code. If that leaves no O or no metal, the most changed one is added, which is that within 4 Å whose 1s level the defect moves most, up or down. In, Ga and Zn count as bonded to O within 2.65, 2.35 and 2.5 Å, and to H within 2.45, 2.2 and 2.25, and H to O within 1.3.", "film's_making": "The film is modelled by 7 cubic, periodic and stoichiometric cells of 153 atoms, with no surface and no hydrogen of their own. A learned potential cooled each from a melt, at 30 K/ps from 1,900 to 700 K, at no pressure. Most compositions were cooled more slowly, but those like this one then tend to crystallise. 3 more of this film's cells were dropped for beginning to crystallise. r²SCAN relaxed the cells to zero pressure, though a cube keeps a shear stress of about 1 GPa, and aged them: it put a vacancy (neutral, and +2) or a proton at each O, or a hydride beside each metal atom, relaxed, undid that and relaxed again, and kept any form that was over 0.04 eV lower with no O–O or metal–metal bond. A wider search can still find lower ones. A sputtered or ALD film isn't made so, and its structure may differ.", "known_errors": "An initial-state shift can have the wrong sign beside a defect: in our first 450 or so defects, r²SCAN's hole added 0.4 to 1.0 eV at a hydroxyl, and took 0.3 to 1.0 eV from a metal with trapped electrons, 0.2 ± 0.1 from a hydride's metal and 0.1 ± 0.2 from an O beside a vacancy. Beside a charged defect that was alone, with no free carriers, the shifts would be roughly 0.2 eV higher for each positive charge and lower for each negative one, which can be 100% of them, and that isn't added. The few drawn atoms leave the zero of the shifts with a hole unsure by about 0.04 eV, or 8% of a shift of 0.5 eV. In five defects' cells, a cutoff of 600 eV or four k-points moved r²SCAN's shifts by at most 0.01 eV, or 2% of their mean size. Between gases, such shifts were within about 5% of those of PySCF with all electrons, though each metal had only two or three gases. No larger cell was tried, and no second code has repeated a film.", "lab_check": "Against hydroxyls' measured O 1s shifts in eight crystalline hydroxides and oxyhydroxides, r²SCAN's were 14% (0.16 eV) off on average, mostly too small, which passes our bar of 25%. LAK's and HSE06's were 12% off. In amorphous InGaZnO₄, ZnGa₂O₄ and ZnAl₂O₄, seven separations of O 1s from a metal's line, less the same in that metal's own oxide, were 92% (0.23 eV) off in r²SCAN, which misses that bar, though the sources themselves scatter by 0.1 to 0.3 eV. The shifts of metal–metal bonds in GaSe and InSe had the right sign and were 33% too small, but are too few for a test. No shift at a vacancy or a hydride was checked.", "series": "XPS shifts: added H atoms in amorphous In–Zn oxide (In:Zn = 1:3)", "cell": {"name": "cell 3, site 77", "atoms_with_no_defect": "In18 Zn54 O81", "side_Å": 12.39, "film's_density_g/cm³": 6.03}, "charge": "+1", "hydrogen_is": "a hydroxyl", "atoms_within_4_Å_of_the_defect_or_described_below,_by_their_numbers_in_this_cell,_xyz_in_Å": "H 153: 0.00 0.00 0.00; O 88: -0.23 -0.75 0.60; O 121: 0.31 1.35 -0.88; Zn 25: -0.06 0.00 -2.13; Zn 21: -2.14 -0.26 1.07; In 10: -0.19 2.33 1.11; In 13: 1.99 -0.63 1.74; Zn 58: 2.25 1.52 -0.40; O 83: 1.03 -1.79 -1.82; In 0: 0.19 -2.80 -0.19; O 72: 1.77 1.57 1.58; O 99: -1.62 1.25 2.25; O 116: 3.13 -0.23 -0.08; O 114: -3.15 -0.02 -0.61; O 73: -1.48 -1.17 -2.79; O 118: -1.62 3.13 -0.16; O 130: 1.93 -2.75 1.16; O 123: 0.70 -1.17 3.30; Zn 39: -2.61 -2.01 -1.52; Zn 53: 2.96 -1.41 -1.65; O 79: -0.92 -3.31 1.49; Zn 27: -3.09 2.00 -0.76; Zn 71: -0.67 0.31 3.73; Zn 38: -0.36 3.53 -1.65", "about_this_form": ["The film doesn't go back once this defect is undone, so its changes include a lasting rearrangement."], "atoms": [{"line": "O 1s of atom 88", "is": "a hydroxyl's O", "neighbours_(and_how_many_O_each_metal_has)": "Zn at 2.02 Å (4 O), In at 2.23 Å (6 O), In at 2.50 Å (6 O); H at 0.993 Å", "from_the_defect_Å": 0.99, "in_the_perfect_film": "Zn at 1.92 Å (4 O), Zn at 2.01 Å (4 O), Zn at 2.04 Å (4 O), In at 2.09 Å (6 O)", "moved_from_there_Å": 1.14, "initial-state_shift_in_r²SCAN_eV": 0.49, "of_which_the_change_from_the_perfect_film_eV": 1.02, "shift_with_the_hole_eV": {"r²SCAN": 1.0, "LAK": 1.17, "HSE06": 1.02}}, {"line": "Zn 2p of atom 39", "is": "the most changed metal within 4 Å", "neighbours": "O at 1.89, 1.90, 2.11 and 2.26 Å; nearest metal Zn at 2.85 Å", "from_the_defect_Å": 3.63, "in_the_perfect_film": "O at 1.92, 1.96, 2.04 and 2.15 Å; nearest metal Zn at 2.83 Å", "moved_from_there_Å": 0.36, "initial-state_shift_in_r²SCAN_eV": 0.82, "of_which_the_change_from_the_perfect_film_eV": 0.77, "shift_with_the_hole_eV": {"r²SCAN": 0.63, "LAK": 0.66, "HSE06": 0.67}}], "other_atoms_within_4_Å": {"columns": "the atom (and its neighbours), its distance from the defect in Å, its initial-state shift in r²SCAN, and the change in that from the perfect film, in eV", "rows": ["O 121 (InZn3) 1.64 -0.16 0.11", "Zn 25 (4 O) 2.14 0.42 0.63", "Zn 21 (4 O) 2.41 0.17 0.32", "In 10 (5 O) 2.59 -0.02 0.06", "In 13 (6 O, was 5 O) 2.72 0.09 -0.17", "Zn 58 (4 O) 2.74 0.06 0.01", "O 83 (In2Zn2) 2.75 0.15 0.24", "In 0 (6 O) 2.81 -0.17 0.22", "O 72 (In2Zn2) 2.84 0.34 -0.05", "O 99 (InZn3) 3.04 0.35 -0.09", "O 116 (InZn3) 3.14 0.06 -0.05", "O 114 (Zn4) 3.21 0.15 0.37", "O 73 (InZn3) 3.37 0.33 0.47", "O 118 (InZn3) 3.53 -0.06 0.16", "O 130 (In4) 3.55 -0.04 -0.12", "O 123 (In2Zn2) 3.56 -0.02 -0.18", "Zn 53 (4 O) 3.67 -0.12 0.04", "O 79 (In2Zn2) 3.74 -0.54 0.06", "Zn 27 (4 O) 3.75 -0.15 0.22", "Zn 71 (4 O) 3.80 0.15 -0.02", "Zn 38 (5 O) 3.91 -0.22 0.20"]}, "initial-state_shifts_in_r²SCAN_of_the_cell's_80_O_other_than_a_hydroxyl's": {"mean_change_from_the_perfect_film_of_the_11_within_4_Å_eV": 0.08, "greatest_eV": {"here": 0.67, "at_the_same_sites_in_the_perfect_film": 0.59}, "number_over_+0.8_eV": {"here": 0, "at_the_same_sites_in_the_perfect_film": 0}}, "rough_addition_to_the_shifts_beside_the_defect_if_it_were_alone,_with_no_background_or_free_carriers,_as_a_point_charge_in_the_film's_calculated_static_permittivity_eV": 0.2, "mean_seconds_for_one_hole_on_16_vCPUs,_with_the_last_two_starting_from_r²SCAN's_orbitals": {"the start in PBEsol": 116, "r²SCAN": 220, "LAK": 322, "HSE06": 1348}, "run_times": ["r²SCAN ground state, with core levels and field gradients, in VASP, 2 runs (153 to 154 atoms): 362 to 1,027 s each on 16 vCPUs (AMD EPYC, Intel Xeon).", "single points with a core hole in r²SCAN, then LAK, then HSE06, in VASP, 2 runs (154 atoms): 1,979 to 2,037 s each on 16 vCPUs (AMD EPYC, Intel Xeon).", "LAK ground state, with core levels and field gradients, in VASP (154 atoms): 555 s on 16 vCPUs (Intel Xeon).", "HSE06 ground state, with core levels and field gradients, in VASP (154 atoms): 2,406 s on 16 vCPUs (AMD EPYC)."]}